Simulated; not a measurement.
{"formula": "Ba3InS4Cl", "space_group": "I4/mcm", "property": "refractive index and optical absorption", "method": {"name": "r²SCAN+rVV10 by independent particles, moved to HSE06's gap, without excitons, local fields, phonons or spin–orbit coupling", "program": "dft", "known_error": "In our tests on 54 crystals with direct gaps over 1.2 eV, it missed the refractive index measured below the gap by 3% on average, while Abbe numbers were about a quarter too high, and absorption near the edge was often only half the measured."}, "notes": ["The onsets share the error of HSE06's gap. In our tests on 150 semiconductors to which it gave 1 to 4 eV, HSE06 missed the measured gap by 0.3 eV on average, and was up to about 1 eV too narrow in ionic ones.", "Coordinates of k are in the reciprocal axes of the conventional cell.", "The remaining notes are on the crystal's structure and ground state.", "The gap in r²SCAN+rVV10 is typically 20 to 30% too narrow, by our tests."], "structure": {"cell": {"a": 8.335, "c": 14.435}, "sites": [["Ba", "4a", 0, 0, 0.25], ["Ba", "8h", 0.1533, 0.6533, 0], ["In", "4b", 0, 0.5, 0.25], ["S", "16l", 0.1597, 0.6597, 0.3574], ["Cl", "4c", 0, 0, 0]], "relaxed_in": "r²SCAN+rVV10", "starting_structure": "a measured one from the Crystallography Open Database"}, "values": {"refractive_index_at_long_wavelengths": 2.17, "electronic_permittivity": 4.71, "refractive_index_at_589_nm": 2.25, "refractive_index_at_589_nm_by_polarisation": {"across c": 2.23, "along c": 2.29}, "birefringence_at_long_wavelengths": 0.041, "birefringence_at_589_nm": 0.05, "abbe_number": 20, "onset_of_direct_absorption_at_1_per_μm_eV": 4.4, "onset_above_band_gap_eV": 0.54, "onset_of_direct_absorption_at_10_per_μm_eV": 4.55, "direct_absorption_at_589_nm_per_μm": 0, "efficiency_of_an_ideal_solar_cell_0.5_μm_thick_by_direct_absorption_percent": 0.0}, "ground_state": {"method": "r²SCAN+rVV10", "program": "dft", "energy_above_hull_meV_per_atom": 0, "magnetic_order": "none"}, "notes_on_the_results": {"notes": ["Every transition is moved up by 0.61 eV, which makes the least direct gap 3.99 eV, as in HSE06. The band gap in HSE06 is 3.86 eV, and without phonons nothing is absorbed between the two.", "The transition across r²SCAN+rVV10's least direct gap, at the zone-boundary point k = (0, 0, 1), is forbidden or nearly so: its Kane energy 2|p|²/m is under 0.01 eV. The first transition at that point whose mean Kane energy is 1 eV or more lies 0.88 eV higher.", "Direct absorption that is under 1 per μm, but can still matter in a thick piece, begins at the least direct gap of 3.99 eV.", "Some polarisation reaches 1 per μm at 4.35 eV, and at 4.46 eV all of them do, a spread of 0.11 eV. By axis, it is first reached at 4.46 eV across c and 4.35 eV along c.", "Up to 11 eV, the mean ε₂, smoothed, has a peak of 9.0 at 6.8 eV."]}, "run_times": {"this_property": ["HSE06 single point with band energies (18 atoms, 16 k-points, bands at 4 k-points): 36 s on 16 vCPUs (AMD EPYC).", "r²SCAN+rVV10 single point with independent-particle optics, 2 runs (18 atoms, 32 k-points): 38 s (1 k-point for the optics, 69 empty bands) and 25 min (120 empty bands) on 4 vCPUs (AMD EPYC).", "Together these used 1.8 vCPU-hours."]}}